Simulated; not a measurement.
{"material": "Im-3m Cr(100) on P6₃/mmc K₃P(0001)", "family": "metals on semiconductors and insulators", "design": {"substrate": "K3P", "film": "Cr", "fit": 1}, "method": "One abrupt interface between two stoichiometric slabs in vacuum, at 0 K, with the film strained to the substrate. Indices are on the axes of each space group's standard setting. Each crystal was relaxed beforehand in r²SCAN+rVV10 in VASP. The learned potential PET-MAD ranked its faces and endings, and with D3 chose the arrangement, and but for magnetic metals and some other magnets set the film's thinning and inner displacements and each slab's far face, which DFT holds as they are. r²SCAN+rVV10 in our DFT code (PAW, 480 eV, dipole correction) relaxed up to 6 Å on each side of the interface, and the same atoms of each slab alone, for up to three pairs of endings. The values are those of the pair with the highest work of separation less the cost of its two cuts, which is the potential's less what the bare slabs gain in DFT. Band edges are those of the unstrained bulk crystals in HSE06, plus any spin–orbit shift from r²SCAN in VASP, lined up by the atoms' potentials in each slab's middle, and followed to the interface along any field there.", "check_against_measurements": {"summary": "The barriers were compared with published measurements on 249 pairs, whatever face was measured and with a pair's two barriers related by its measured gap, and were 0.45 eV off for electrons and 0.53 for holes (root mean square), with the largest misses on wide gaps. Their differences between two substrates under one metal beat predicting none, though for electrons only narrowly without the gaps of over 5 eV, but those between two metals on one substrate didn't: they were 0.44 eV off against 0.38, though 70% of those measured at 0.2 eV or more had the right sign. The works were compared with those of 62 pairs, mostly from liquid drops on ceramics or glass and then raised by 28% (the median by which the solid metals' calculated surface energies exceed their liquids' measured surface tensions), and were 0.76 J/m² too high on average, most of all on nitrides, SiC and diamond, and their differences were worse than predicting none (1.04 against 0.54 J/m²). The dipole is unchecked. Where two metals' barriers were calculated to differ by 0.65 eV or more, the measured difference was typically a third of that, so a ranking of metals is the calculation's, and may not hold in real contacts. The 25 electron barriers that were calculated at 0.6 eV or less, with 1.5 eV or more for holes, were 0.5 eV too low on average. About a fifth of the library was added after this comparison: most of its magnets, ordered alloys and semimetals, every crystal of over 24 atoms, and those with Pr, Nd or a noble gas. Eleven electron barriers with those metals, seven of them Cr's, were then 0.77 eV off, or 0.43 without Cr on BN, which was 2.2 eV too low. Three more were stopped unfinished.", "properties": {"electron barrier": {"bar": "missed, with an error in a change of substrate of 0.63 eV, against a bar of 0.40 and 1.31 for predicting no change", "least_change_taken_as_resolved": "0.65 eV"}, "hole barrier": {"bar": "missed, with an error in a change of substrate of 0.80 eV, against a bar of 0.40 and 1.71 for predicting no change", "least_change_taken_as_resolved": "0.8 eV"}}, "failed": {"a barrier's change between two metals on one substrate": "an error of 0.44 eV, against a bar of 0.40 and 0.38 for predicting no change", "work of separation": "an error in a change of 1.04 J/m², against a bar of 0.45 and 0.54 for predicting no change"}}, "known_limit": "Against measurements of liquid metals on crystals with a gap, this method's works of separation did worse than predicting no change. They are those of ideal, clean faces, and can be many times the measured ones, above all on diamond, SiC and nitrides.", "warnings": ["r²SCAN makes chromium's moments several times too large, and its real order is a spin-density wave, so these values needn't be real chromium's.", "Chromium's calculated lattice constant is 2.3% over the measured one, so the strains aren't real chromium's.", "Nothing tests how far the two crystals would react in time, or whether this interface could be grown. Other faces, endings or oxygen contents can give very different values."], "substrate": {"formula": "K3P", "space_group": "P6_3/mmc", "lattice_lengths_A": [5.642, 5.642, 9.967], "face": "(0001)", "cells_in_the_ending": 1, "outer_planes_before_relaxing": "K, KP at 1.7 Å", "on_the_relaxed_bare_face": "each element's outermost atom lies at a depth of 0.0 Å for K and 1.7 Å for P", "hse06_gap_eV": 0.87, "r2scan_rvv10_gap_without_spin_orbit_coupling_eV": 0.59, "spin_orbit_coupling_included": false, "bare_ionisation_energy_eV": 2.48, "bare_electron_affinity_eV": 1.6}, "film": {"formula": "Cr", "space_group": "Im-3m", "lattice_lengths_A": [2.951, 2.951, 2.951], "face": "(100)", "cells_in_the_ending": 1, "outer_planes_before_relaxing": "Cr, Cr at 1.5 Å, Cr at 3.0 Å", "space_group_note": "The group is that without the spins. The cell was relaxed in a magnetic order of lower symmetry.", "note": "The lattice lengths are the unstrained crystal's, and the bare levels the strained film's.", "bare_work_function_eV": 3.82}, "fit": "10 cells of Cr(100) on 3 of K₃P(0001), with [001] along [11-20], in 82.7 Å² and 140 atoms; the film is strained by −0.7% and −4.4% in the plane and +2.8% along its normal", "values": {"electron_barrier_eV": 0.46, "hole_barrier_eV": 0.42, "work_of_separation_J_per_m2": 0.46, "shortest_distance_across_A": 3.43, "interface_dipole_eV": 1.76}, "standard_errors": {}, "definitions": {"electron_barrier_eV": "The substrate's conduction edge less the Fermi level.", "hole_barrier_eV": "The Fermi level less the substrate's valence edge.", "work_of_separation_J_per_m2": "The energy to part the interface into two relaxed slabs, with the film still strained.", "shortest_distance_across_A": "The shortest distance between an atom of the substrate and one of the film.", "interface_dipole_eV": "How far joining raises the film's levels against the substrate's, from where a common vacuum level puts them."}, "search": ["the learned potential PET-MAD, with D3's dispersion, relaxed 32 placings, and has a work of separation of 0.53 J/m² for this one", "K₃P ends, before relaxing and in one cell of its face, in K, KP at 1.7 Å", "Cr ends, before relaxing and in one cell of its face, in Cr, Cr at 1.5 Å, Cr at 3.0 Å", "the potential has no spin, and was given V in place of Cr", "in the search, magnetic Cr kept its bulk's structure throughout"], "other_endings": [], "bonding": "shortest distance across 3.43 Å (Cr–K, the film's atom first); contacts within 1.17 times their covalent radii and 0.7 Å of both atoms' shortest: Cr–K 10.9 per nm² at 3.43–4.00 Å", "magnetism": ["bulk Cr is antiferromagnetic, with 2.7 µB on Cr, which came lowest from 3 collinear starts in VASP's r²SCAN before it was relaxed, by 293 meV for each magnetic atom; longer and non-collinear orders weren't tried, and the real crystal's may differ", "in our DFT code's spheres, which differ from VASP's, its magnetic atoms nearest the interface have 3.2 µB on Cr, against 3.2 µB on Cr at the bare face; inside the slab they have 2.4 µB on Cr", "Cr's cells are counted as magnetic ones, and its slab's moments needn't cancel", "with spins started as in the bulk, the joined cell has 0.0 µB, and its parts 0.0"], "moments_of_the_structures_atoms_bohr_magnetons": [0.0, 0.0, 0.0, 0.0, 0.0, 0.0, 0.0, 0.0, 0.0, 0.0, -0.0, -0.0, 0.0, -0.0, -0.01, -0.0, 0.0, 0.01, -0.09, 0.03, 0.0, 0.0, 0.0, 0.0, 0.0, 0.0, 0.0, 0.0, 0.0, 0.0, -0.0, -0.0, 0.0, -0.0, -0.01, -0.0, 0.0, 0.0, -0.06, 0.03, 0.0, 0.0, 0.0, 0.0, 0.0, 0.0, 0.0, 0.0, 0.0, 0.0, -0.0, -0.0, 0.0, -0.0, -0.01, -0.0, 0.0, 0.0, -0.12, 0.03, -3.24, 2.59, -2.42, 2.38, -2.34, 2.37, -2.53, 3.22, -3.24, 2.59, -2.41, 2.38, -2.33, 2.37, -2.51, 3.22, -3.24, 2.59, -2.42, 2.38, -2.33, 2.37, -2.49, 3.16, -3.24, 2.59, -2.42, 2.38, -2.34, 2.37, -2.52, 3.16, -3.24, 2.59, -2.41, 2.38, -2.33, 2.36, -2.53, 3.19, -3.24, 2.59, -2.42, 2.38, -2.34, 2.36, -2.54, 3.19, -3.24, 2.59, -2.42, 2.38, -2.34, 2.37, -2.51, 3.2, -3.24, 2.59, -2.42, 2.38, -2.33, 2.37, -2.5, 3.2, -3.24, 2.59, -2.42, 2.38, -2.33, 2.36, -2.51, 3.16, -3.24, 2.59, -2.42, 2.38, -2.34, 2.36, -2.52, 3.16], "structure": {"cell_A": [[5.642, 0.0, 0.0], [-2.821, 14.658, 0.0], [0.0, 0.0, 50.4]], "symbols": "K K P K K K P K K K P K K K P K K K P K K K P K K K P K K K P K K K P K K K P K K K P K K K P K K K P K K K P K K K P K Cr Cr Cr Cr Cr Cr Cr Cr Cr Cr Cr Cr Cr Cr Cr Cr Cr Cr Cr Cr Cr Cr Cr Cr Cr Cr Cr Cr Cr Cr Cr Cr Cr Cr Cr Cr Cr Cr Cr Cr Cr Cr Cr Cr Cr Cr Cr Cr Cr Cr Cr Cr Cr Cr Cr Cr Cr Cr Cr Cr Cr Cr Cr Cr Cr Cr Cr Cr Cr Cr Cr Cr Cr Cr Cr Cr Cr Cr Cr Cr", "substrate_atoms": 60, "positions_from_the_learned_potential_A": [[0.01, 3.26, 6.71], [-2.81, 14.66, 8.45], [2.82, 1.62, 8.47], [-0.0, 3.26, 10.16], [2.82, 1.63, 11.79], [0.0, 0.0, 13.47], [0.0, 3.26, 13.47], [2.82, 1.63, 15.16], [0.0, 3.26, 16.77], [0.0, 0.0, 18.46], [2.82, 1.63, 18.46], [0.0, 3.26, 20.14], [2.82, 1.63, 21.76], [0.0, 0.0, 23.44], [0.0, 3.26, 23.44], [2.82, 1.63, 25.12], [0.02, 3.2, 26.74], [0.02, 0.05, 29.01], [2.85, 1.63, 28.39], [-0.03, 3.37, 29.98], [2.83, 8.14, 6.71], [2.83, 4.88, 8.45], [-0.0, 6.5, 8.47], [2.82, 8.14, 10.16], [0.0, 6.51, 11.79], [2.82, 4.89, 13.47], [2.82, 8.14, 13.47], [0.0, 6.51, 15.16], [2.82, 8.14, 16.77], [2.82, 4.89, 18.46], [0.0, 6.51, 18.46], [2.82, 8.14, 20.14], [0.0, 6.51, 21.76], [2.82, 4.89, 23.44], [2.82, 8.14, 23.44], [0.0, 6.51, 25.12], [2.8, 8.2, 26.73], [2.82, 4.89, 28.75], [-0.0, 6.52, 28.37], [2.83, 8.08, 29.92], [0.01, 13.03, 6.71], [0.01, 9.77, 8.45], [2.82, 11.39, 8.47], [-0.0, 13.03, 10.16], [2.82, 11.4, 11.79], [0.0, 9.77, 13.47], [0.0, 13.03, 13.47], [2.82, 11.4, 15.16], [0.0, 13.03, 16.77], [0.0, 9.77, 18.46], [2.82, 11.4, 18.46], [0.0, 13.03, 20.14], [2.82, 11.4, 21.76], [0.0, 9.77, 23.44], [0.0, 13.03, 23.44], [2.82, 11.4, 25.12], [-0.0, 13.04, 26.75], [-0.01, 9.75, 28.99], [2.82, 11.4, 28.39], [0.03, 13.0, 29.93], [2.82, 12.22, 43.69], [1.41, 10.75, 42.18], [2.82, 12.22, 40.66], [1.41, 10.75, 39.14], [2.82, 12.22, 37.63], [1.41, 10.75, 36.11], [2.82, 12.22, 34.59], [1.41, 10.75, 33.08], [-0.0, 12.22, 43.69], [-1.41, 10.75, 42.18], [-0.0, 12.22, 40.66], [-1.41, 10.75, 39.14], [-0.0, 12.22, 37.63], [-1.41, 10.75, 36.11], [-0.0, 12.22, 34.59], [-1.41, 10.75, 33.08], [-0.0, 0.49, 43.69], [1.41, 13.68, 42.18], [-0.0, 0.49, 40.66], [1.41, 13.68, 39.14], [-0.0, 0.49, 37.63], [1.41, 13.68, 36.11], [-0.0, 0.49, 34.59], [1.41, 13.68, 33.08], [2.82, 0.49, 43.69], [-1.41, 13.68, 42.18], [2.82, 0.49, 40.66], [-1.41, 13.68, 39.14], [2.82, 0.49, 37.63], [-1.41, 13.68, 36.11], [2.82, 0.49, 34.59], [-1.41, 13.68, 33.08], [-0.0, 3.42, 43.69], [4.23, 1.96, 42.18], [-0.0, 3.42, 40.66], [4.23, 1.96, 39.14], [-0.0, 3.42, 37.63], [4.23, 1.96, 36.11], [-0.0, 3.42, 34.59], [4.23, 1.96, 33.08], [2.82, 3.42, 43.69], [1.41, 1.96, 42.18], [2.82, 3.42, 40.66], [1.41, 1.96, 39.14], [2.82, 3.42, 37.63], [1.41, 1.96, 36.11], [2.82, 3.42, 34.59], [1.41, 1.96, 33.08], [-0.0, 6.36, 43.69], [4.23, 4.89, 42.18], [-0.0, 6.36, 40.66], [4.23, 4.89, 39.14], [-0.0, 6.36, 37.63], [4.23, 4.89, 36.11], [-0.0, 6.36, 34.59], [4.23, 4.89, 33.08], [2.82, 6.36, 43.69], [1.41, 4.89, 42.18], [2.82, 6.36, 40.66], [1.41, 4.89, 39.14], [2.82, 6.36, 37.63], [1.41, 4.89, 36.11], [2.82, 6.36, 34.59], [1.41, 4.89, 33.08], [-0.0, 9.29, 43.69], [-1.41, 7.82, 42.18], [-0.0, 9.29, 40.66], [-1.41, 7.82, 39.14], [-0.0, 9.29, 37.63], [-1.41, 7.82, 36.11], [-0.0, 9.29, 34.59], [-1.41, 7.82, 33.08], [2.82, 9.29, 43.69], [1.41, 7.82, 42.18], [2.82, 9.29, 40.66], [1.41, 7.82, 39.14], [2.82, 9.29, 37.63], [1.41, 7.82, 36.11], [2.82, 9.29, 34.59], [1.41, 7.82, 33.08]], "relaxed_positions_A": [[0.01, 3.26, 6.71], [-2.81, 14.66, 8.45], [2.82, 1.62, 8.47], [-0.0, 3.26, 10.16], [2.82, 1.63, 11.79], [0.0, 0.0, 13.47], [0.0, 3.26, 13.47], [2.82, 1.63, 15.16], [0.0, 3.26, 16.77], [0.0, 0.0, 18.46], [2.82, 1.63, 18.46], [0.0, 3.26, 20.14], [2.82, 1.63, 21.76], [0.0, 0.0, 23.44], [0.0, 3.26, 23.44], [2.82, 1.63, 25.12], [0.01, 3.2, 26.74], [0.02, 0.03, 29.02], [2.84, 1.63, 28.39], [-0.02, 3.39, 30.06], [2.83, 8.14, 6.71], [2.83, 4.88, 8.45], [-0.0, 6.5, 8.47], [2.82, 8.14, 10.16], [0.0, 6.51, 11.79], [2.82, 4.89, 13.47], [2.82, 8.14, 13.47], [0.0, 6.51, 15.16], [2.82, 8.14, 16.77], [2.82, 4.89, 18.46], [0.0, 6.51, 18.46], [2.82, 8.14, 20.14], [0.0, 6.51, 21.76], [2.82, 4.89, 23.44], [2.82, 8.14, 23.44], [0.0, 6.51, 25.12], [2.81, 8.19, 26.72], [2.82, 4.88, 28.77], [-0.0, 6.52, 28.37], [2.82, 8.08, 30.0], [0.01, 13.03, 6.71], [0.01, 9.77, 8.45], [2.82, 11.39, 8.47], [-0.0, 13.03, 10.16], [2.82, 11.4, 11.79], [0.0, 9.77, 13.47], [0.0, 13.03, 13.47], [2.82, 11.4, 15.16], [0.0, 13.03, 16.77], [0.0, 9.77, 18.46], [2.82, 11.4, 18.46], [0.0, 13.03, 20.14], [2.82, 11.4, 21.76], [0.0, 9.77, 23.44], [0.0, 13.03, 23.44], [2.82, 11.4, 25.12], [0.0, 13.04, 26.75], [-0.0, 9.75, 28.97], [2.82, 11.39, 28.41], [0.02, 12.98, 30.03], [2.82, 12.22, 43.59], [1.41, 10.76, 42.08], [2.82, 12.22, 40.56], [1.41, 10.76, 39.04], [2.82, 12.22, 37.57], [1.41, 10.76, 36.07], [2.82, 12.22, 34.58], [1.41, 10.75, 33.05], [-0.0, 12.22, 43.59], [-1.41, 10.76, 42.08], [-0.0, 12.22, 40.56], [-1.41, 10.76, 39.04], [-0.0, 12.22, 37.56], [-1.41, 10.76, 36.07], [-0.0, 12.22, 34.55], [-1.42, 10.76, 33.05], [-0.0, 0.5, 43.59], [1.41, 13.69, 42.08], [-0.0, 0.5, 40.56], [1.41, 13.69, 39.04], [-0.0, 0.5, 37.57], [1.41, 13.68, 36.09], [-0.0, 0.5, 34.58], [1.43, 13.7, 33.11], [2.82, 0.5, 43.59], [-1.41, 13.69, 42.08], [2.82, 0.5, 40.56], [-1.41, 13.69, 39.04], [2.82, 0.5, 37.57], [-1.41, 13.68, 36.09], [2.82, 0.49, 34.58], [-1.43, 13.7, 33.11], [-0.0, 3.43, 43.59], [4.23, 1.96, 42.08], [-0.0, 3.43, 40.56], [4.23, 1.96, 39.04], [-0.0, 3.43, 37.56], [4.23, 1.96, 36.08], [-0.0, 3.42, 34.54], [4.22, 1.94, 33.07], [2.82, 3.43, 43.59], [1.41, 1.96, 42.08], [2.82, 3.43, 40.56], [1.41, 1.96, 39.04], [2.82, 3.43, 37.56], [1.41, 1.96, 36.08], [2.82, 3.43, 34.56], [1.42, 1.94, 33.07], [-0.0, 6.36, 43.59], [4.23, 4.89, 42.08], [-0.0, 6.36, 40.56], [4.23, 4.89, 39.04], [-0.0, 6.36, 37.57], [4.23, 4.89, 36.08], [-0.0, 6.35, 34.59], [4.22, 4.91, 33.08], [2.82, 6.36, 43.59], [1.41, 4.89, 42.08], [2.82, 6.36, 40.56], [1.41, 4.89, 39.04], [2.82, 6.36, 37.57], [1.41, 4.89, 36.08], [2.82, 6.36, 34.58], [1.42, 4.91, 33.08], [-0.0, 9.29, 43.59], [-1.41, 7.82, 42.08], [-0.0, 9.29, 40.56], [-1.41, 7.82, 39.04], [-0.0, 9.29, 37.56], [-1.41, 7.83, 36.08], [-0.0, 9.3, 34.57], [-1.4, 7.82, 33.11], [2.82, 9.29, 43.59], [1.41, 7.82, 42.08], [2.82, 9.29, 40.56], [1.41, 7.82, 39.04], [2.82, 9.29, 37.56], [1.41, 7.83, 36.08], [2.82, 9.29, 34.56], [1.39, 7.82, 33.11]], "largest_force_eV_per_A": 0.058}, "run_times": ["structure search with the learned potential PET-MAD and D3 (140 atoms): 169 s on 16 vCPUs (AMD EPYC).", "r²SCAN+rVV10 potentials and edges of a bulk crystal in our DFT code (8 atoms): 7 s on 16 vCPUs (AMD EPYC).", "HSE06 band edges of a bulk crystal in our DFT code (8 atoms): 8 s on 16 vCPUs (AMD EPYC).", "r²SCAN+rVV10 relaxation of a slab in our DFT code (140 atoms): 1,348 s on 60 vCPUs (AMD EPYC).", "r²SCAN+rVV10 single point of a slab in our DFT code (140 atoms): 621 s on 60 vCPUs (Intel Xeon).", "r²SCAN+rVV10 relaxation of a slab in our DFT code, 2 runs (60 to 80 atoms): 43 to 275 s each on 16 vCPUs (AMD EPYC, Intel Xeon).", "r²SCAN+rVV10 single point of a slab in our DFT code, 2 runs (60 to 80 atoms): 40 to 349 s each on 16 vCPUs (Intel Xeon)."]}